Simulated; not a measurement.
{"formula": "PtAu3", "space_group": "R-3m", "property": "Mössbauer parameters", "of": {"nucleus": "197Au"}, "method": {"name": "r²SCAN", "program": "dft", "known_error": "Those of linear gold(I) were 11 to 38% too small, and those of square-planar gold(III) up to 1.9 mm/s off, most of all where the measured one is near zero."}, "notes": ["Spin–orbit coupling is left out, which can move the gradients at and beside Pt and Au. In our tests it moved some heavy elements' by next to nothing, and Bi's in Bi₂Se₃ by over half."], "caution": "Some of these results are doubtful; see the notes after them.", "values": {"sites": {"Au1": {"isomer_shift_mm_per_s": null, "quadrupole_splitting_mm_per_s": 0.11}, "Au2": {"isomer_shift_mm_per_s": null, "quadrupole_splitting_mm_per_s": -0.18, "Vzz_1e21_V_per_m2": -1.73, "asymmetry": 0, "Vzz_axis": "along c"}}}, "structure": {"cell": {"a": 2.862, "c": 28.552}, "sites": [["Pt", "3a", 0, 0, 0], ["Au", "3b", 0, 0, 0.5], ["Au", "6c", 0, 0, 0.2515]], "relaxed_in": "r²SCAN", "starting_structure": "a calculated one from the Alexandria database"}, "ground_state": {"method": "r²SCAN", "program": "dft", "energy_above_hull_meV_per_atom": 10, "magnetic_order": "none"}, "notes_on_the_results": {"notes": ["The parameters are for atoms at rest. Velocities are for the γ ray of 77.3 keV. The splitting has the sign of eQVzz, for the ground level's tabulated quadrupole moment Q of +547 mb (Stone, IAEA, INDC(NDS)-0833, 2021). A site's number counts its element's sites in the structure's order.", "At Au1 the isomer shift comes out as −0.82 mm/s.", "At Au1, a coarser mesh of k-points changes the quadrupole splitting by 0.05 mm/s.", "So its gradient, in 10²¹ V/m², isn't given as a value: Vzz = +1.04 along c and η = 0.", "At Au2 the isomer shift comes out as −0.96 mm/s.", "At Au2, a coarser mesh of k-points changes the quadrupole splitting by 0.02 mm/s.", "By Löwdin's projections in the DFT code, Au1's d orbitals hold 9.77 electrons, and dxy + dx²−y² − (dxz + dyz)/2 − dz² is −0.01, with z along the axis of Vzz; Au2's d orbitals hold 9.75 electrons, and dxy + dx²−y² − (dxz + dyz)/2 − dz² is +0.01, with z along the axis of Vzz. These counts move charge from anions to cations, so they compare only between sites with like neighbours, and to about 0.03 electron. A positive imbalance makes Vzz more positive, but uneven p orbitals, which aren't counted, often outweigh it.", "The isomer shift is against a source in Pt, from the density at the nucleus by a straight line that is fitted to the measured shifts of 12 sites. It misses those by nearly a fifth of their range, so the shift isn't given as a value."]}, "run_times": {"this_property": ["r²SCAN single point with electric field gradients (4 atoms, 16,000 k-points): 82 s on 4 vCPUs (Intel Xeon).", "r²SCAN single point with electric field gradients on a coarser k-mesh as a check (4 atoms, 5,488 k-points): 56 s on 4 vCPUs (Intel Xeon).", "r²SCAN single point (4 atoms, 3,456 k-points): 22 s on 4 vCPUs (AMD EPYC).", "Together these used 11 vCPU-minutes."]}}